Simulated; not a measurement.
{"formula": "BaMoO4", "space_group": "Pnma", "property": "band gap under pressure", "method": {"name": "r²SCAN, from cells of slightly less and more volume with the shape and atoms relaxed, at 0 K", "program": "dft", "known_error": "In our tests of r²SCAN on nine mostly stiff crystals without moments, the gap's dE/d ln V was on average 1.0 eV from the measured one and its dE/dP 7 meV per GPa, though a soft crystal's error per GPa can be many times that."}, "notes": ["The remaining notes are on the crystal's structure and ground state.", "In a wide-gap oxide of Ti, V, Nb, Ta, Mo or W, the gap in r²SCAN is typically 0 to 15% below the measured edge of absorption, by our tests."], "caution": "Some of these results are doubtful; see the notes after them.", "values": {"gap_slope_with_pressure_meV_per_GPa": null, "gap_slope_with_log_volume_eV": null, "least_direct_gap_slope_with_log_volume_eV": null, "hydrostatic_bulk_modulus_GPa": null}, "structure": {"cell": {"a": 9.087, "b": 5.952, "c": 7.575}, "sites": [["Ba", "4c", 0.1812, 0.25, 0.1612], ["Mo", "4c", 0.0551, 0.25, 0.6866], ["O", "4c", 0.1896, 0.25, 0.5201], ["O", "4c", 0.3752, 0.25, 0.9008], ["O", "8d", 0.0764, 0.0057, 0.8179]], "relaxed_in": "r²SCAN", "starting_structure": "a guess, made by putting other elements into another crystal's structure, and relaxing or resizing it with learned potentials"}, "ground_state": {"method": "r²SCAN", "program": "dft", "energy_above_hull_meV_per_atom": 41, "band_gap_eV": 4.8, "magnetic_order": "none"}, "notes_on_the_results": {"notes": ["Under pressure the cell has a strain that costs next to nothing, so no slope is given.", "Its elastic constants didn't settle whether the structure is mechanically stable, and these results are for it with its symmetry kept.", "The remaining notes are on the crystal's structure and ground state.", "The crystal lies 41 meV per atom above another structure of this formula, a measured one (COD 2300459) in space group I4_1/a."]}, "run_times": {"this_property": ["r²SCAN relaxation in a fixed cell, 4 runs (24 atoms, 96 k-points): from 11 s (1 step) to 36 s (9 steps) on 16 vCPUs (AMD EPYC), summing to 1.8 min."]}}